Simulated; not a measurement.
{"formula": "BiNi2Te2", "space_group": "P6_3/mmc", "property": "one free layer's structure and bands, and the energy to peel it off the crystal", "method": {"name": "r²SCAN+rVV10", "program": "dft", "known_error": "In our tests its exfoliation energies lay within the wide scatter of measurements for three crystals and 35% under the one measurement for a fourth, and of gapless layers only graphene has been compared, whose work function it put 0.3 eV too low."}, "notes": ["The layer's values leave out spin–orbit coupling.", "The shortest contact between the crystal's layers is Te–Te.", "The layer was relaxed with about 14 Å of vacuum between its images, keeping its symmetry, and wasn't tested for distortions or unstable vibrations. Its cell is converged to about 0.3% by its stress, with any steps made between relaxations in fixed cells.", "The space group and the ground state are the bulk crystal's, as are the sizes of the errors in the later notes, though their warnings about the method hold for the layer too."], "structure": {"free_layer": {"layer_group_in_its_standard_setting": "p-6m2", "cell": {"a": 3.931, "b": 3.931, "gamma": 120.0}, "columns": ["element", "x", "y", "height_Å"], "atoms": [["Bi", 0.3333, 0.6667, 0.0], ["Ni", 0.6667, 0.3333, -1.417], ["Ni", 0.6667, 0.3333, 1.417], ["Te", 0.0, 0.0, -2.586], ["Te", 0.0, 0.0, 2.586]], "relaxed_in": "r²SCAN+rVV10"}, "bulk_crystal": {"cell": {"a": 3.965, "c": 15.99}, "sites": [["Bi", "2c", "1/3", "2/3", 0.25], ["Ni", "4e", 0, 0, 0.1617], ["Te", "4f", "1/3", "2/3", 0.5906]], "relaxed_in": "r²SCAN+rVV10", "starting_structure": "a calculated one, made by putting other elements into a structure from the Materials Project or the Crystallography Open Database and relaxing it with the learned potential PET-OMat"}}, "values": {"exfoliation_energy_meV_per_Å2": 29.5, "exfoliation_energy_meV_per_atom": 80, "layer_band_gap_eV": 0.0, "layer_states_at_fermi_level_per_eV_per_atom": 0.5, "layer_work_function_eV": 4.91, "layer_magnetic_order": "none", "layer_thickness_between_outermost_nuclei_Å": 5.17, "layer_strain_when_freed_percent": -0.9, "layer_spacing_in_the_crystal_Å": 8.0, "shortest_contact_between_layers_Å": 3.69}, "ground_state": {"method": "r²SCAN+rVV10", "program": "dft", "energy_above_hull_meV_per_atom": 10, "magnetic_order": "none"}, "run_times": {"this_property": ["r²SCAN+rVV10 single point, 5 runs (10 atoms, 980 k-points): 11 to 57 s each on 16 vCPUs (AMD EPYC), summing to 2.3 min.", "r²SCAN+rVV10 single point, 4 runs (5 atoms, 196 k-points, cell with vacuum): from 10 s to 22 s (spin-polarised) on 4 vCPUs (AMD EPYC), summing to 68 s.", "r²SCAN+rVV10 relaxation in a fixed cell, 3 runs (5 atoms, 196 k-points, cell with vacuum, 4 steps): 19 to 25 s each on 4 vCPUs (AMD EPYC), summing to 63 s.", "r²SCAN+rVV10 single point with band energies (5 atoms, 196 k-points, bands at 114 k-points, cell with vacuum): 9 s on 16 vCPUs (AMD EPYC).", "Together these used 48 vCPU-minutes."]}}